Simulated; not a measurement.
{"formula": "TiVRh", "space_group": "Cmmm", "property": "magnetic moments under pressure", "method": {"name": "r²SCAN, from cells of slightly less and more volume with the shape and atoms relaxed, at 0 K", "program": "dft", "known_error": "In our tests of r²SCAN on three strongly magnetic metals, the net moment's fall with pressure was within 12% of the measured one in two of them, but three times too small in YFe₂, and in 29 crystals whose d ln m/d ln V was 1 or more, another meta-GGA found no magnetic order in half, and typically differed by a factor of two in the rest."}, "notes": ["r²SCAN can give V, Cr or Mn moments that are too large, or that the real metal lacks, and may then make it far too soft. In one test, on ten metals in which a third or more of the atoms were of those elements and had at least 1 μB, three bulk moduli were 24 to 43% below the measured ones, and the rest within 18%."], "caution": "The crystal's structure or ground state is in some doubt; see the notes after the results.", "values": {"log_moment_slope_with_log_volume": 4.33, "hydrostatic_bulk_modulus_GPa": 168}, "structure": {"cell": {"a": 4.202, "b": 13.239, "c": 3.102}, "sites": [["Ti", "4i", 0, 0.3375, 0], ["V", "2a", 0, 0, 0], ["V", "2c", 0.5, 0, 0.5], ["Rh", "4j", 0, 0.1689, 0.5]], "relaxed_in": "r²SCAN", "starting_structure": "a calculated one from the Alexandria database"}, "ground_state": {"method": "r²SCAN", "program": "dft", "energy_above_hull_meV_per_atom": 16, "magnetic_order": "antiferromagnetic"}, "notes_on_the_results": {"notes": ["With 2% less and more volume (steps of 0.02 in ln V), and the shape and atoms relaxed, in the same magnetic order, the pressure changes by +3.51 and −3.21 GPa, which is a bulk modulus of 168 GPa. Each 1% of volume changes a by 0.20%, b by 0.34% and c by 0.45%.", "The integral of the spin density's size, which is 0.55 μB per atom, changes by −8.98% when squeezed and by +8.33% when stretched, so d ln m/d ln V is 4.33.", "The remaining notes are on the crystal's structure and ground state.", "Only some starts reach its moments, and DFT often gives such a metal moments that the real one lacks, so this one's may not be real."]}, "run_times": {"this_property": ["r²SCAN relaxation in a fixed cell, 8 runs (12 atoms, 540 k-points, spin-polarised): from 20 s (2 steps) to 54 s (4 steps) on 16 vCPUs, summing to 4.5 min."]}}